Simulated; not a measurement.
{"formula": "Ir3Te4Se2", "space_group": "C2/m", "property": "relaxed structure and formation energy", "method": {"name": "r²SCAN", "program": "our DFT code", "known_error": "On compounds other than oxides and halides in our tests, it missed measured formation enthalpies by 0.06 eV per atom and volumes by 1.6% on average. Its competing phases and elements may have used any of our builds. Put on one zero, their energies agreed within 0.13 meV per atom in nine of ten, but about one magnetic run in fifty ended in another state."}, "notes": ["A learned potential took the relaxation's first steps, and DFT finished it. No distortion of lower symmetry was looked for, except any that an order of spins or orbitals brings, so the crystal may be unstable against one.", "The values with spin–orbit coupling rest on a further run, with no atom moved. All the others leave it out. In our tests on six compounds, our DFT code and VASP differed by 0.01 eV per atom on average in the coupling's effect on the formation energy.", "The hull is built from a list of measured and predicted phases of these elements, in the same method. Most of those were relaxed by a learned potential and then loosely by DFT, which in a few left the potential's cell as it was.", "In our tests the cohesive energies of 22 transition metals missed by 0.4 eV per atom on average, and a compound carries its elements' errors in proportion.", "The states at the Fermi level are averaged over about 0.1 eV.", "A label such as Ir1 counts that element's sites, in the structure's order.", "The formation energy is relative to fcc Ir, trigonal Te and trigonal Se."], "values": {"formation_energy_eV_per_atom": -0.303, "energy_above_hull_meV_per_atom": 69, "cohesive_energy_eV_per_atom": 4.25, "band_gap_eV": 0.0, "states_at_fermi_level_per_eV_per_atom": 0.39, "unenhanced_sommerfeld_coefficient_mJ_per_K2_per_mol_of_atoms": 0.91, "density_g_per_cm3": 10.1, "volume_Å3_per_atom": 22.74, "magnetic_order": "none", "formation_energy_with_spin_orbit_eV_per_atom": -0.29, "band_gap_with_spin_orbit_eV": 0.0, "states_at_fermi_level_with_spin_orbit_per_eV_per_atom": 0.41, "dimensions_of_bonding": 3, "is_polar": false, "nearest_neighbours_Å": {"Ir–Se": 2.48, "Ir–Te": 2.61}, "neighbours": {"Ir1": "4 Se at 2.54 Å and 2 Te at 2.64 Å [IrSe₄Te₂ octahedron, angles 78 to 102°]", "Ir2": "1 Se at 2.48 Å and 5 Te (2 at 2.61, 2 at 2.66 and 1 at 2.78 Å) [IrSeTe₅ octahedron, angles 79 to 100°]", "Te1": "3 Ir (2 at 2.61 and 1 at 2.64 Å) and 1 Te at 3.13 Å", "Te2": "3 Ir (2 at 2.66 and 1 at 2.78 Å) and 1 Te at 3.13 Å", "Se": "3 Ir (1 at 2.48 and 2 at 2.54 Å)"}, "shortest_distances_of_other_pairs_Å": {"Ir–Ir": 3.94}, "lowest_mixture_of_other_formulas": [{"formula": "IrTe2", "space_group": "Pnma", "share_of_atoms": 0.667, "formation_energy_eV_per_atom": -0.346, "structure_is_from": "the Materials Project"}, {"formula": "IrSe2", "space_group": "Pnma", "share_of_atoms": 0.333, "formation_energy_eV_per_atom": -0.416, "structure_is_from": "the Materials Project"}], "energy_above_that_mixture_meV_per_atom": 66}, "structure": {"cell": {"a": 19.54, "b": 3.937, "c": 5.328, "beta": 92.77}, "sites": [["Ir", "2a", 0, 0, 0], ["Ir", "4i", 0.3446, 0, 0.5073], ["Te", "4i", 0.1174, 0, 0.7763], ["Te", "4i", 0.217, 0, 0.2539], ["Se", "4i", 0.4583, 0, 0.7344]], "relaxed_in": "r²SCAN", "before_relaxation": {"source": "a calculated one from the Open Quantum Materials Database", "space_group": "C2/m", "cell": {"a": 19.663, "b": 3.967, "c": 5.292, "beta": 92.39}, "sites": [["Ir", "2a", 0, 0, 0], ["Ir", "4i", 0.3446, 0, 0.5079], ["Te", "4i", 0.1181, 0, 0.7788], ["Te", "4i", 0.2177, 0, 0.2526], ["Se", "4i", 0.4589, 0, 0.731]]}}, "notes_on_the_results": {"notes": ["Through its 2 Te and 4 Se, Ir1 shares edges with 2 Ir, and corners with 8 Ir (Ir–Se/Te–Ir 122 to 123°). Through its 5 Te and 1 Se, Ir2 shares edges with 4 Ir, and corners with 4 Ir (Ir–Se/Te–Ir 122 to 123°).", "The crystal lies 69 meV per atom above another structure of this formula, one from OQMD in space group C2/m too but with its atoms arranged differently. That structure has a formation energy of −0.372 eV per atom and 22.6 Å³ per atom, and is listed with 9 atoms in its primitive cell. On its own mesh of k-points, that structure's gap is zero in r²SCAN.", "The IrTe₂ in the mixture lies 37 meV per atom below a measured form, which is in space group P-3m1 (COD 9009106).", "No lower state came from starting with parallel or opposed spins."]}, "run_times": {"relaxation_and_ground_state": ["The learned potential PET-MAD, first guess at the structure, which DFT may not use (9 atoms): 12 s on 4 vCPUs (AMD EPYC).", "Our DFT code, r²SCAN single point, 3 runs (9 atoms): from 20 s (160 k-points, light settings) to 27 s (48 k-points, spin-polarised) on 4 vCPUs (Intel Xeon), summing to 73 s.", "Our DFT code, r²SCAN single point, 8 runs: from 6 s (9 atoms, 450 k-points) to 65 s (18 atoms, 100 k-points, spin-polarised, light settings) on 16 vCPUs, summing to 3.2 min.", "Our DFT code, r²SCAN relaxation (9 atoms, 200 k-points, 7 steps): 45 s on 16 vCPUs (AMD EPYC).", "Our DFT code, r²SCAN single point with band energies (9 atoms, 240 k-points, bands at 325 k-points): 10 s on 16 vCPUs (AMD EPYC).", "Our DFT code, r²SCAN single point with density of states (9 atoms, 120 k-points, 960-point k-mesh for the density of states): 15 s on 16 vCPUs (Intel Xeon).", "Our DFT code, r²SCAN+SOC single point with density of states (9 atoms, 120 k-points, 960-point k-mesh for the density of states): 23 s on 16 vCPUs (AMD EPYC).", "Together these used 81 vCPU-minutes."]}}